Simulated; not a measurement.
{"series": "Ions by the loss of F from MFI, in the gas", "what_changes": "the central atom, M", "about": "These values are gathered from the members' own records, and the series may have further members that aren't given here. A pair of members is compared in the methods that have both. The methods disagree on it if two put it in opposite orders, each by more than any stated margin, and it's otherwise too close to tell if one is within that margin. Signs are counted likewise. A percentage is null where the mean size is within the margin. Agreement between methods doesn't show that they're right.", "quantities": [{"quantity": "the threshold at 0 K of dissociative attachment, with the electron on what is lost, in eV", "methods_and_checks": ["A threshold is the least energy that an electron has to bring for the parts at rest, with no barrier or resonance calculated, and a negative one means that the step gives out energy. Single points in PySCF, in a triple-zeta basis with diffuse functions (quadruple zeta for CCSD(T)), on ωB97X-D3(BJ) structures, with a shared spin–orbit shift and, unless the value is vertical, zero-point energy. A member may never have been made. Each ion has the lowest form that any start reached. Other isomers weren't searched for, and may lie lower. Thresholds of attachment aren't checked against measurements."], "members": [{"member": "e⁻ + ZnFI → ZnI + F⁻", "ωB97M-V": 1.76, "PBE0-D3(BJ)": 1.7, "r²SCAN-D4": 1.77, "B2GP-PLYP-D3(BJ)": 1.7, "CCSD(T)": 1.86}, {"member": "e⁻ + BFI → BI + F⁻", "ωB97M-V": 2.28, "PBE0-D3(BJ)": 2.59, "r²SCAN-D4": 2.7, "B2GP-PLYP-D3(BJ)": 2.38, "CCSD(T)": 2.16}, {"member": "e⁻ + AlFI → AlI + F⁻", "ωB97M-V": 1.2, "PBE0-D3(BJ)": 1.45, "r²SCAN-D4": 1.68, "B2GP-PLYP-D3(BJ)": 1.35, "CCSD(T)": 1.37}, {"member": "e⁻ + GaFI → GaI + F⁻", "ωB97M-V": -0.11, "PBE0-D3(BJ)": 0.02, "r²SCAN-D4": 0.18, "B2GP-PLYP-D3(BJ)": -0.08, "CCSD(T)": -0.07}, {"member": "e⁻ + InFI → InI + F⁻", "ωB97M-V": -0.44, "PBE0-D3(BJ)": -0.38, "r²SCAN-D4": -0.22, "B2GP-PLYP-D3(BJ)": -0.58, "CCSD(T)": -0.49}, {"member": "e⁻ + CFI → CI + F⁻", "ωB97M-V": 1.7, "PBE0-D3(BJ)": 1.68, "r²SCAN-D4": 1.67, "B2GP-PLYP-D3(BJ)": 1.49, "CCSD(T)": 1.52}, {"member": "e⁻ + SiFI → SiI + F⁻", "ωB97M-V": 2.88, "PBE0-D3(BJ)": 2.71, "r²SCAN-D4": 2.76, "B2GP-PLYP-D3(BJ)": 2.72, "CCSD(T)": 2.77}, {"member": "e⁻ + GeFI → GeI + F⁻", "ωB97M-V": 1.93, "PBE0-D3(BJ)": 1.92, "r²SCAN-D4": 1.99, "B2GP-PLYP-D3(BJ)": 1.89, "CCSD(T)": 1.92}, {"member": "e⁻ + SnFI → SnI + F⁻", "ωB97M-V": 1.61, "PBE0-D3(BJ)": 1.61, "r²SCAN-D4": 1.7, "B2GP-PLYP-D3(BJ)": 1.57, "CCSD(T)": 1.63}], "agreement": {"margin": 0.05, "all methods": {"on_each_member's_sign": {"agree": 8, "disagree": 1}, "on_each_pair's_order": {"agree": 32, "disagree": 1, "too_close_to_tell": 3}}, "PBE0-D3(BJ) against ωB97M-V": {"on_each_member's_sign": {"agree": 8, "disagree": 0, "too_close_to_tell": 1}, "on_each_pair's_order": {"agree": 35, "disagree": 0, "too_close_to_tell": 1}, "mean_difference": 0.0544, "mean_absolute_difference_as_percent_of_the_mean_size": 7.3, "mean_absolute_difference_in_changes_between_members_as_percent_of_their_mean_size": 14.6}, "r²SCAN-D4 against ωB97M-V": {"on_each_member's_sign": {"agree": 8, "disagree": 1}, "on_each_pair's_order": {"agree": 33, "disagree": 0, "too_close_to_tell": 3}, "mean_difference": 0.158, "mean_absolute_difference_as_percent_of_the_mean_size": 12.4, "mean_absolute_difference_in_changes_between_members_as_percent_of_their_mean_size": 20.3}, "B2GP-PLYP-D3(BJ) against ωB97M-V": {"on_each_member's_sign": {"agree": 9, "disagree": 0}, "on_each_pair's_order": {"agree": 35, "disagree": 1}, "mean_difference": -0.0411, "mean_absolute_difference_as_percent_of_the_mean_size": 6.7, "mean_absolute_difference_in_changes_between_members_as_percent_of_their_mean_size": 11.7}, "CCSD(T) against ωB97M-V": {"on_each_member's_sign": {"agree": 9, "disagree": 0}, "on_each_pair's_order": {"agree": 35, "disagree": 1}, "mean_difference": -0.0156, "mean_absolute_difference_as_percent_of_the_mean_size": 5.8, "mean_absolute_difference_in_changes_between_members_as_percent_of_their_mean_size": 11.0}}}, {"quantity": "the threshold at 0 K of dissociative ionisation, in eV", "methods_and_checks": ["A threshold is the least energy that an electron has to bring for the parts at rest, with no barrier or resonance calculated, and a negative one means that the step gives out energy. Single points in PySCF, in a triple-zeta basis with diffuse functions (quadruple zeta for CCSD(T)), on ωB97X-D3(BJ) structures, with a shared spin–orbit shift and, unless the value is vertical, zero-point energy. A member may never have been made. Each ion has the lowest form that any start reached. Other isomers weren't searched for, and may lie lower. The check that follows covers only the members that are marked as within it. On 16 measured thresholds of dissociative ionisation (of halomethanes, three hydrides and three carbonyls), ωB97M-V is off by a mean of 0.25 eV (2.1%), which passes the limit of 3% that was set beforehand, as do its trends."], "members": [{"member": "e⁻ + ZnFI → ZnI⁺ + F + 2 e⁻", "ωB97M-V": 13.38, "PBE0-D3(BJ)": 13.27, "r²SCAN-D4": 13.55, "B2GP-PLYP-D3(BJ)": 13.33, "CCSD(T)": 13.45}, {"member": "e⁻ + BFI → BI⁺ + F + 2 e⁻", "ωB97M-V": 14.89, "PBE0-D3(BJ)": 14.86, "r²SCAN-D4": 14.89, "B2GP-PLYP-D3(BJ)": 14.77, "CCSD(T)": 14.76}, {"member": "e⁻ + AlFI → AlI⁺ + F + 2 e⁻", "ωB97M-V": 13.3, "PBE0-D3(BJ)": 13.3, "r²SCAN-D4": 13.47, "B2GP-PLYP-D3(BJ)": 13.32, "CCSD(T)": 13.44}, {"member": "e⁻ + GaFI → GaI⁺ + F + 2 e⁻", "ωB97M-V": 12.3, "PBE0-D3(BJ)": 12.26, "r²SCAN-D4": 12.51, "B2GP-PLYP-D3(BJ)": 12.29, "CCSD(T)": 12.36}, {"member": "e⁻ + InFI → InI⁺ + F + 2 e⁻", "ωB97M-V": 11.65, "PBE0-D3(BJ)": 11.55, "r²SCAN-D4": 11.79, "B2GP-PLYP-D3(BJ)": 11.53, "CCSD(T)": 11.63}, {"member": "e⁻ + CFI → CI⁺ + F + 2 e⁻", "note": "It's within the check.", "ωB97M-V": 13.59, "PBE0-D3(BJ)": 13.62, "r²SCAN-D4": 13.68, "B2GP-PLYP-D3(BJ)": 13.3, "CCSD(T)": 13.25}, {"member": "e⁻ + SiFI → SiI⁺ + F + 2 e⁻", "ωB97M-V": 13.3, "PBE0-D3(BJ)": 13.26, "r²SCAN-D4": 13.4, "B2GP-PLYP-D3(BJ)": 13.23, "CCSD(T)": 13.3}, {"member": "e⁻ + GeFI → GeI⁺ + F + 2 e⁻", "ωB97M-V": 12.47, "PBE0-D3(BJ)": 12.39, "r²SCAN-D4": 12.57, "B2GP-PLYP-D3(BJ)": 12.39, "CCSD(T)": 12.45}, {"member": "e⁻ + SnFI → SnI⁺ + F + 2 e⁻", "ωB97M-V": 11.97, "PBE0-D3(BJ)": 11.85, "r²SCAN-D4": 12.05, "B2GP-PLYP-D3(BJ)": 11.86, "CCSD(T)": 11.95}], "agreement": {"margin": 0.05, "all methods": {"on_each_member's_sign": {"agree": 9, "disagree": 0}, "on_each_pair's_order": {"agree": 30, "disagree": 2, "too_close_to_tell": 4}}, "PBE0-D3(BJ) against ωB97M-V": {"on_each_member's_sign": {"agree": 9, "disagree": 0}, "on_each_pair's_order": {"agree": 33, "disagree": 0, "too_close_to_tell": 3}, "mean_difference": -0.0544, "mean_absolute_difference_as_percent_of_the_mean_size": 0.5, "mean_absolute_difference_in_changes_between_members_as_percent_of_their_mean_size": 5.3}, "r²SCAN-D4 against ωB97M-V": {"on_each_member's_sign": {"agree": 9, "disagree": 0}, "on_each_pair's_order": {"agree": 35, "disagree": 0, "too_close_to_tell": 1}, "mean_difference": 0.118, "mean_absolute_difference_as_percent_of_the_mean_size": 0.9, "mean_absolute_difference_in_changes_between_members_as_percent_of_their_mean_size": 6.3}, "B2GP-PLYP-D3(BJ) against ωB97M-V": {"on_each_member's_sign": {"agree": 9, "disagree": 0}, "on_each_pair's_order": {"agree": 32, "disagree": 0, "too_close_to_tell": 4}, "mean_difference": -0.0922, "mean_absolute_difference_as_percent_of_the_mean_size": 0.7, "mean_absolute_difference_in_changes_between_members_as_percent_of_their_mean_size": 8.4}, "CCSD(T) against ωB97M-V": {"on_each_member's_sign": {"agree": 9, "disagree": 0}, "on_each_pair's_order": {"agree": 31, "disagree": 2, "too_close_to_tell": 3}, "mean_difference": -0.0289, "mean_absolute_difference_as_percent_of_the_mean_size": 0.7, "mean_absolute_difference_in_changes_between_members_as_percent_of_their_mean_size": 13.0}}}, {"quantity": "the threshold at 0 K of dissociative attachment, with the electron on what remains, in eV", "methods_and_checks": ["A threshold is the least energy that an electron has to bring for the parts at rest, with no barrier or resonance calculated, and a negative one means that the step gives out energy. Single points in PySCF, in a triple-zeta basis with diffuse functions (quadruple zeta for CCSD(T)), on ωB97X-D3(BJ) structures, with a shared spin–orbit shift and, unless the value is vertical, zero-point energy. A member may never have been made. Each ion has the lowest form that any start reached. Other isomers weren't searched for, and may lie lower. Thresholds of attachment aren't checked against measurements."], "members": [{"member": "e⁻ + ZnFI → ZnI⁻ + F", "ωB97M-V": 2.76, "PBE0-D3(BJ)": 2.69, "r²SCAN-D4": 2.84, "B2GP-PLYP-D3(BJ)": 2.78, "CCSD(T)": 2.88}, {"member": "e⁻ + BFI → BI⁻ + F", "ωB97M-V": 5.06, "PBE0-D3(BJ)": 5.07, "r²SCAN-D4": 5.19, "B2GP-PLYP-D3(BJ)": 5.14, "CCSD(T)": 4.95}, {"member": "e⁻ + AlFI → AlI⁻ + F", "ωB97M-V": 4.18, "PBE0-D3(BJ)": 4.08, "r²SCAN-D4": 4.33, "B2GP-PLYP-D3(BJ)": 4.28, "CCSD(T)": 4.23}, {"member": "e⁻ + GaFI → GaI⁻ + F", "ωB97M-V": 2.74, "PBE0-D3(BJ)": 2.68, "r²SCAN-D4": 2.85, "B2GP-PLYP-D3(BJ)": 2.82, "CCSD(T)": 2.77}, {"member": "e⁻ + InFI → InI⁻ + F", "ωB97M-V": 2.22, "PBE0-D3(BJ)": 2.12, "r²SCAN-D4": 2.3, "B2GP-PLYP-D3(BJ)": 2.16, "CCSD(T)": 2.18}, {"member": "e⁻ + CFI → CI⁻ + F", "ωB97M-V": 3.28, "PBE0-D3(BJ)": 3.09, "r²SCAN-D4": 3.09, "B2GP-PLYP-D3(BJ)": 3.12, "CCSD(T)": 3.17}, {"member": "e⁻ + SiFI → SiI⁻ + F", "ωB97M-V": 4.8, "PBE0-D3(BJ)": 4.36, "r²SCAN-D4": 4.42, "B2GP-PLYP-D3(BJ)": 4.63, "CCSD(T)": 4.6}, {"member": "e⁻ + GeFI → GeI⁻ + F", "ωB97M-V": 3.81, "PBE0-D3(BJ)": 3.61, "r²SCAN-D4": 3.69, "B2GP-PLYP-D3(BJ)": 3.81, "CCSD(T)": 3.74}, {"member": "e⁻ + SnFI → SnI⁻ + F", "ωB97M-V": 3.47, "PBE0-D3(BJ)": 3.3, "r²SCAN-D4": 3.4, "B2GP-PLYP-D3(BJ)": 3.49, "CCSD(T)": 3.45}], "agreement": {"margin": 0.05, "all methods": {"on_each_member's_sign": {"agree": 9, "disagree": 0}, "on_each_pair's_order": {"agree": 35, "disagree": 0, "too_close_to_tell": 1}}, "PBE0-D3(BJ) against ωB97M-V": {"on_each_member's_sign": {"agree": 9, "disagree": 0}, "on_each_pair's_order": {"agree": 35, "disagree": 0, "too_close_to_tell": 1}, "mean_difference": -0.147, "mean_absolute_difference_as_percent_of_the_mean_size": 4.1, "mean_absolute_difference_in_changes_between_members_as_percent_of_their_mean_size": 12.1}, "r²SCAN-D4 against ωB97M-V": {"on_each_member's_sign": {"agree": 9, "disagree": 0}, "on_each_pair's_order": {"agree": 35, "disagree": 0, "too_close_to_tell": 1}, "mean_difference": -0.0233, "mean_absolute_difference_as_percent_of_the_mean_size": 4.1, "mean_absolute_difference_in_changes_between_members_as_percent_of_their_mean_size": 17.6}, "B2GP-PLYP-D3(BJ) against ωB97M-V": {"on_each_member's_sign": {"agree": 9, "disagree": 0}, "on_each_pair's_order": {"agree": 35, "disagree": 0, "too_close_to_tell": 1}, "mean_difference": -0.01, "mean_absolute_difference_as_percent_of_the_mean_size": 2.1, "mean_absolute_difference_in_changes_between_members_as_percent_of_their_mean_size": 10.0}, "CCSD(T) against ωB97M-V": {"on_each_member's_sign": {"agree": 9, "disagree": 0}, "on_each_pair's_order": {"agree": 35, "disagree": 0, "too_close_to_tell": 1}, "mean_difference": -0.0389, "mean_absolute_difference_as_percent_of_the_mean_size": 2.3, "mean_absolute_difference_in_changes_between_members_as_percent_of_their_mean_size": 10.0}}}]}